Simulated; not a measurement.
{"material": "amorphous Sr₀.₈Si₀.₂O₁.₂ on Si", "family": "amorphous insulators on silicon, germanium and other cubic channels", "design": {"channel": "Si", "host": "Sr", "guest": "Si", "share": 0.2, "nitrogen": 0}, "what": "one periodic stack of amorphous Sr₀.₈Si₀.₂O₁.₂ and Si(001), with two interfaces", "formula": "Sr40O76Si98", "method": "A stack is periodic, with two abrupt interfaces on Si(001), and has no native oxide, interlayer, hydrogen or fixed charge. The insulator has just enough extra anions to take the electrons of the faces' cut bonds. The insulator was melted and quenched between the faces by the learned potential PET-MAD, with every mass set to 25 u, under restraints that keep the channel whole, its back bonds free of anions, the anions apart and the film unpolarised. Then r²SCAN relaxed it for up to about eight steps at one k-point, with the channel's inner planes held, and lined up the two sides by the potentials at their atoms. The insulator's edges are medians over 6 cells of the glass alone, which PET-MAD quenched and r²SCAN relaxed. They are from PBE0 with 1/ε∞ of exact exchange, in one snapshot of PET-MAD's zero-point and 300 K vibrations. The channel's edges are HSE06's at r²SCAN's lattice, with the valence edge raised as spin–orbit coupling raises r²SCAN's. The code is our DFT code, but for the channel's lattice and spin–orbit shift and the glass's ε∞, which are VASP's.", "check_against_measurements": {"summary": "This method failed its check, against internal photoemission from one group on 12 channels and photoemission from seven groups on silicon. Between channels, a change in the insulator's conduction edge over the channel's valence edge was 0.68 eV off (root mean square), where 0.5 was allowed and predicting no change gives 0.70. A change of insulator was 0.69 eV off for electrons, against 0.64, and 0.87 for holes, against 0.92. Without silica, both were about twice as far off as predicting no change. Against internal photoemission, the conduction edges of insulators other than silica lay 0.5 eV too low on silicon, on average, and 0.5 eV too high on germanium. Barriers for holes were 0.7 eV too high on average, and Al₂O₃'s and HfO₂'s on silicon 0.9 to 2.3 eV too high. Nine of the alloy channels weren't compared, SiGe among them. The channel's gap, which the barrier for electrons subtracts, is unchecked, as are the density, the permittivity and the bonds.", "properties": {}}, "caveats": ["The potential feels no long-range field, and it sets where the ions near the interface end up, and so the interface's dipole. Melting eight pairs again in r²SCAN moved their mean barriers by up to 0.7 eV, and the standard errors leave that out.", "A stack has a gap if r²SCAN gives it over 0.3 eV at its one k-point. The others are averaged in, and the mean is unsound if they are the majority.", "By our own rule, a cell is partly crystallised if its cations' strongest Bragg peak is over half a perfect crystal's. Glassy ones have 0.15 to 0.4 of it, and some lie between.", "The hybrid's gaps of these glasses can miss those of real films by about 2 eV either way. Silica's is 9.9 eV against a measured 8.9 (Afanas'ev and Stesmans, 2000)."], "this_stack": {"electron_barrier_ev": 2.579, "hole_barrier_ev": 1.392, "r2scan_gap_at_one_k_point_ev": 0.149}, "mean_of_all_stacks": {"electron_barrier_ev": 1.346, "hole_barrier_ev": 2.625, "percent_with_a_gap": 90.0}, "partly_crystallised": false, "strongest_bragg_peak_of_the_cations": 0.234, "mean_atom_of_the_channel_faces": {"bonds_to_insulator_anions": 1.938, "bonds_to_insulator_cations": 0.0, "bonds_along_the_face": 0.0, "share_with_under_four_bonds": 0.062}, "largest_force_left_ev_angstrom": 0.182, "quench_ps": 13.8, "structure_from_learned_potential": {"lattice_angstrom": [[10.88, 0.0, 0.0], [0.0, 10.88, 0.0], [0.0, 0.0, 34.032]], "sites_fractional": [["Si", 0.9709, 0.9855, 0.402], ["Si", 0.2611, 0.2575, 0.4048], ["Si", 0.0312, 0.517, 0.4003], ["Si", 0.2321, 0.7368, 0.3971], ["Si", 0.5263, 0.0154, 0.3988], ["Si", 0.7253, 0.2354, 0.3994], ["Si", 0.4792, 0.4641, 0.3982], ["Si", 0.7639, 0.7722, 0.4007], ["Si", 0.1328, 0.3709, 0.3603], ["Si", 0.3701, 0.1206, 0.3617], ["Si", 0.1178, 0.8793, 0.3601], ["Si", 0.376, 0.6206, 0.3605], ["Si", 0.6227, 0.3709, 0.3564], ["Si", 0.872, 0.1279, 0.3606], ["Si", 0.6278, 0.8736, 0.3582], ["Si", 0.8761, 0.6236, 0.3619], ["Si", 0.0005, 0.2506, 0.321], ["Si", 0.2478, 0.9986, 0.3204], ["Si", 0.9978, 0.7489, 0.3201], ["Si", 0.2507, 0.4996, 0.3194], ["Si", 0.495, 0.2441, 0.3193], ["Si", 0.7512, 0.0022, 0.3192], ["Si", 0.4994, 0.7479, 0.3203], ["Si", 0.751, 0.5016, 0.3202], ["Si", 0.125, 0.125, 0.2797], ["Si", 0.375, 0.375, 0.2797], ["Si", 0.125, 0.625, 0.2797], ["Si", 0.375, 0.875, 0.2797], ["Si", 0.625, 0.125, 0.2797], ["Si", 0.875, 0.375, 0.2797], ["Si", 0.625, 0.625, 0.2797], ["Si", 0.875, 0.875, 0.2797], ["Si", 0.0, 0.0, 0.2398], ["Si", 0.25, 0.25, 0.2398], ["Si", 0.0, 0.5, 0.2398], ["Si", 0.25, 0.75, 0.2398], ["Si", 0.5, 0.0, 0.2398], ["Si", 0.75, 0.25, 0.2398], ["Si", 0.5, 0.5, 0.2398], ["Si", 0.75, 0.75, 0.2398], ["Si", 0.125, 0.375, 0.1998], ["Si", 0.375, 0.125, 0.1998], ["Si", 0.125, 0.875, 0.1998], ["Si", 0.375, 0.625, 0.1998], ["Si", 0.625, 0.375, 0.1998], ["Si", 0.875, 0.125, 0.1998], ["Si", 0.625, 0.875, 0.1998], ["Si", 0.875, 0.625, 0.1998], ["Si", 0.0, 0.25, 0.1598], ["Si", 0.25, 0.0, 0.1598], ["Si", 0.0, 0.75, 0.1598], ["Si", 0.25, 0.5, 0.1598], ["Si", 0.5, 0.25, 0.1598], ["Si", 0.75, 0.0, 0.1598], ["Si", 0.5, 0.75, 0.1598], ["Si", 0.75, 0.5, 0.1598], ["Si", 0.125, 0.125, 0.1199], ["Si", 0.375, 0.375, 0.1199], ["Si", 0.125, 0.625, 0.1199], ["Si", 0.375, 0.875, 0.1199], ["Si", 0.625, 0.125, 0.1199], ["Si", 0.875, 0.375, 0.1199], ["Si", 0.625, 0.625, 0.1199], ["Si", 0.875, 0.875, 0.1199], ["Si", 0.0041, 0.9967, 0.0787], ["Si", 0.2544, 0.2491, 0.0781], ["Si", 0.005, 0.4956, 0.0795], ["Si", 0.2458, 0.7544, 0.0794], ["Si", 0.5054, 0.9948, 0.0795], ["Si", 0.7517, 0.2513, 0.0806], ["Si", 0.5014, 0.4974, 0.078], ["Si", 0.7538, 0.7454, 0.0783], ["Si", 0.1319, 0.3763, 0.0371], ["Si", 0.3829, 0.1205, 0.0392], ["Si", 0.1285, 0.8789, 0.0348], ["Si", 0.3678, 0.6252, 0.0406], ["Si", 0.6324, 0.3708, 0.0373], ["Si", 0.8825, 0.1306, 0.0419], ["Si", 0.6312, 0.87, 0.0375], ["Si", 0.8832, 0.6195, 0.0385], ["Si", 0.9958, 0.2589, 0.9983], ["Si", 0.2798, 0.9871, 0.9949], ["Si", 0.0187, 0.7294, 0.9972], ["Si", 0.2289, 0.5274, 0.9961], ["Si", 0.5309, 0.2152, 0.9983], ["Si", 0.7461, 0.0228, 0.0027], ["Si", 0.4758, 0.7624, 0.001], ["Si", 0.7876, 0.4716, 0.9976], ["Sr", 0.5176, 0.3234, 0.4882], ["O", 0.8996, 0.5467, 0.728], ["Sr", 0.8813, 0.3362, 0.911], ["O", 0.5525, 0.4794, 0.7784], ["Sr", 0.2232, 0.9959, 0.4666], ["O", 0.6303, 0.5311, 0.6499], ["O", 0.9261, 0.2912, 0.5311], ["Si", 0.9053, 0.4356, 0.5433], ["O", 0.894, 0.3303, 0.6742], ["O", 0.4831, 0.0259, 0.7045], ["O", 0.3236, 0.3823, 0.5237], ["O", 0.779, 0.0398, 0.6666], ["Sr", 0.7407, 0.6236, 0.8917], ["Sr", 0.0745, 0.4033, 0.7249], ["Sr", 0.7212, 0.3919, 0.7202], ["Sr", 0.5328, 0.9175, 0.927], ["Sr", 0.571, 0.1267, 0.6501], ["O", 0.6324, 0.1077, 0.9842], ["Sr", 0.8752, 0.5637, 0.7975], ["O", 0.9347, 0.9237, 0.8964], ["O", 0.4053, 0.1178, 0.4929], ["O", 0.4788, 0.2679, 0.9579], ["Sr", 0.2194, 0.2478, 0.8171], ["O", 0.2793, 0.7903, 0.4382], ["O", 0.831, 0.9899, 0.9644], ["Sr", 0.7706, 0.5083, 0.4544], ["O", 0.5784, 0.2564, 0.5559], ["Sr", 0.0926, 0.0635, 0.9024], ["O", 0.7382, 0.7115, 0.8264], ["O", 0.1966, 0.5388, 0.8584], ["O", 0.1262, 0.6322, 0.9814], ["Sr", 0.5262, 0.6776, 0.8204], ["Sr", 0.1255, 0.9177, 0.6401], ["Sr", 0.8099, 0.8795, 0.6181], ["Sr", 0.1222, 0.5351, 0.5996], ["O", 0.9463, 0.7774, 0.958], ["O", 0.3847, 0.8779, 0.9863], ["O", 0.9451, 0.5185, 0.8704], ["Sr", 0.6423, 0.4921, 0.5768], ["O", 0.5089, 0.7032, 0.9589], ["Si", 0.613, 0.6839, 0.6492], ["O", 0.1282, 0.6318, 0.4088], ["O", 0.1527, 0.3005, 0.5937], ["Si", 0.0727, 0.4549, 0.8551], ["O", 0.9977, 0.7264, 0.6387], ["O", 0.7473, 0.5053, 0.9532], ["O", 0.0945, 0.8735, 0.5158], ["O", 0.1705, 0.879, 0.7059], ["O", 0.1421, 0.1026, 0.5257], ["O", 0.2417, 0.9433, 0.578], ["Sr", 0.4025, 0.4863, 0.663], ["Sr", 0.9294, 0.2211, 0.6095], ["O", 0.3515, 0.2427, 0.6389], ["Sr", 0.5505, 0.3229, 0.8427], ["O", 0.359, 0.8067, 0.7857], ["O", 0.0254, 0.7325, 0.7867], ["O", 0.7516, 0.2923, 0.4413], ["Si", 0.3666, 0.5203, 0.5384], ["Sr", 0.3843, 0.8316, 0.7156], ["O", 0.4625, 0.8805, 0.5116], ["O", 0.9986, 0.9899, 0.5788], ["O", 0.042, 0.2158, 0.9557], ["O", 0.2962, 0.4813, 0.9565], ["Sr", 0.1032, 0.6728, 0.4886], ["Si", 0.8589, 0.8764, 0.9337], ["Sr", 0.6951, 0.0136, 0.7341], ["O", 0.9937, 0.4761, 0.4437], ["Sr", 0.4757, 0.7005, 0.4704], ["Sr", 0.3248, 0.1764, 0.715], ["O", 0.187, 0.4082, 0.6617], ["Sr", 0.1178, 0.9548, 0.7694], ["O", 0.8953, 0.9609, 0.7613], ["Si", 0.4433, 0.4065, 0.7547], ["Si", 0.6258, 0.1146, 0.5576], ["O", 0.1369, 0.0373, 0.8347], ["Sr", 0.281, 0.2673, 0.9266], ["Sr", 0.3362, 0.1783, 0.5652], ["O", 0.0568, 0.4234, 0.807], ["O", 0.3787, 0.3588, 0.4118], ["Sr", 0.4356, 0.8149, 0.5785], ["O", 0.7625, 0.094, 0.5737], ["O", 0.6327, 0.0616, 0.5096], ["O", 0.3222, 0.4926, 0.7439], ["O", 0.7666, 0.2749, 0.8559], ["O", 0.8837, 0.4456, 0.5908], ["O", 0.7298, 0.8209, 0.9206], ["O", 0.2931, 0.6299, 0.5158], ["Sr", 0.5274, 0.4811, 0.9514], ["O", 0.1277, 0.1599, 0.6572], ["O", 0.8704, 0.8752, 0.4111], ["Sr", 0.1239, 0.322, 0.4997], ["O", 0.7, 0.7187, 0.4388], ["O", 0.1226, 0.1898, 0.7519], ["O", 0.5056, 0.9625, 0.4434], ["O", 0.8861, 0.3606, 0.9878], ["O", 0.7864, 0.4938, 0.5219], ["O", 0.5436, 0.5041, 0.4383], ["Sr", 0.8969, 0.861, 0.8265], ["Sr", 0.3343, 0.6459, 0.9032], ["O", 0.7802, 0.2127, 0.7519], ["O", 0.4694, 0.7127, 0.6603], ["Sr", 0.8912, 0.0821, 0.5123], ["O", 0.6355, 0.725, 0.6027], ["O", 0.0339, 0.5084, 0.5325], ["O", 0.5091, 0.5347, 0.5227], ["O", 0.5246, 0.5274, 0.8814], ["O", 0.4036, 0.2847, 0.7799], ["O", 0.2543, 0.0438, 0.9523], ["Sr", 0.945, 0.1376, 0.7056], ["Si", 0.5024, 0.0061, 0.4912], ["O", 0.7227, 0.746, 0.6749], ["Sr", 0.9039, 0.2042, 0.807], ["Sr", 0.2149, 0.6335, 0.7923], ["Sr", 0.8639, 0.5479, 0.6556], ["O", 0.0168, 0.0432, 0.4422], ["O", 0.6215, 0.1279, 0.4053], ["Sr", 0.9471, 0.7658, 0.7177], ["Sr", 0.3561, 0.975, 0.8365], ["Si", 0.1202, 0.9726, 0.551], ["O", 0.3574, 0.5411, 0.5861], ["Si", 0.2025, 0.2759, 0.6381], ["O", 0.4942, 0.352, 0.7119], ["O", 0.0895, 0.3189, 0.8766], ["O", 0.3764, 0.1861, 0.867], ["O", 0.4338, 0.8209, 0.8757], ["O", 0.5258, 0.0358, 0.5832]]}, "structure_after_r2scan": {"lattice_angstrom": [[10.88, 0.0, 0.0], [0.0, 10.88, 0.0], [0.0, 0.0, 34.032]], "sites_fractional": [["Si", 0.9714, 0.9896, 0.4034], ["Si", 0.2622, 0.262, 0.407], ["Si", 0.0332, 0.5154, 0.3999], ["Si", 0.2324, 0.7358, 0.4], ["Si", 0.5249, 0.0183, 0.4008], ["Si", 0.7243, 0.2375, 0.4013], ["Si", 0.4791, 0.469, 0.3992], ["Si", 0.7661, 0.7756, 0.4021], ["Si", 0.1365, 0.3696, 0.3598], ["Si", 0.3688, 0.1243, 0.3626], ["Si", 0.1204, 0.881, 0.3614], ["Si", 0.3754, 0.6231, 0.3606], ["Si", 0.6221, 0.373, 0.3568], ["Si", 0.8724, 0.1309, 0.3607], ["Si", 0.6262, 0.8752, 0.3592], ["Si", 0.8769, 0.6248, 0.362], ["Si", 0.0015, 0.252, 0.3209], ["Si", 0.2493, 0.0001, 0.3211], ["Si", 0.9995, 0.7508, 0.3212], ["Si", 0.2508, 0.5006, 0.3198], ["Si", 0.4955, 0.2439, 0.3203], ["Si", 0.7509, 0.0028, 0.3203], ["Si", 0.4999, 0.7488, 0.3207], ["Si", 0.7515, 0.5022, 0.3206], ["Si", 0.125, 0.125, 0.2797], ["Si", 0.375, 0.375, 0.2797], ["Si", 0.125, 0.625, 0.2797], ["Si", 0.375, 0.875, 0.2797], ["Si", 0.625, 0.125, 0.2797], ["Si", 0.875, 0.375, 0.2797], ["Si", 0.625, 0.625, 0.2797], ["Si", 0.875, 0.875, 0.2797], ["Si", 0.0, 0.0, 0.2398], ["Si", 0.25, 0.25, 0.2398], ["Si", 0.0, 0.5, 0.2398], ["Si", 0.25, 0.75, 0.2398], ["Si", 0.5, 0.0, 0.2398], ["Si", 0.75, 0.25, 0.2398], ["Si", 0.5, 0.5, 0.2398], ["Si", 0.75, 0.75, 0.2398], ["Si", 0.125, 0.375, 0.1998], ["Si", 0.375, 0.125, 0.1998], ["Si", 0.125, 0.875, 0.1998], ["Si", 0.375, 0.625, 0.1998], ["Si", 0.625, 0.375, 0.1998], ["Si", 0.875, 0.125, 0.1998], ["Si", 0.625, 0.875, 0.1998], ["Si", 0.875, 0.625, 0.1998], ["Si", 0.0, 0.25, 0.1598], ["Si", 0.25, 0.0, 0.1598], ["Si", 0.0, 0.75, 0.1598], ["Si", 0.25, 0.5, 0.1598], ["Si", 0.5, 0.25, 0.1598], ["Si", 0.75, 0.0, 0.1598], ["Si", 0.5, 0.75, 0.1598], ["Si", 0.75, 0.5, 0.1598], ["Si", 0.125, 0.125, 0.1199], ["Si", 0.375, 0.375, 0.1199], ["Si", 0.125, 0.625, 0.1199], ["Si", 0.375, 0.875, 0.1199], ["Si", 0.625, 0.125, 0.1199], ["Si", 0.875, 0.375, 0.1199], ["Si", 0.625, 0.625, 0.1199], ["Si", 0.875, 0.875, 0.1199], ["Si", 0.0023, 0.9981, 0.0792], ["Si", 0.2518, 0.2507, 0.079], ["Si", 0.0029, 0.4965, 0.0795], ["Si", 0.2453, 0.7545, 0.0802], ["Si", 0.5029, 0.9959, 0.0804], ["Si", 0.7516, 0.2511, 0.0805], ["Si", 0.5009, 0.498, 0.0787], ["Si", 0.752, 0.7464, 0.0791], ["Si", 0.1288, 0.3745, 0.0374], ["Si", 0.3778, 0.1214, 0.0412], ["Si", 0.1263, 0.879, 0.0365], ["Si", 0.3664, 0.6243, 0.0418], ["Si", 0.6289, 0.3716, 0.0383], ["Si", 0.8799, 0.1283, 0.0412], ["Si", 0.6256, 0.8688, 0.0391], ["Si", 0.8775, 0.6203, 0.0391], ["Si", 0.9907, 0.2598, 0.998], ["Si", 0.2763, 0.9879, 0.9974], ["Si", 0.0152, 0.7311, 0.9996], ["Si", 0.2256, 0.5284, 0.998], ["Si", 0.5225, 0.2183, 0.0008], ["Si", 0.7359, 0.0213, 0.0042], ["Si", 0.4712, 0.7634, 0.0022], ["Si", 0.7812, 0.4724, 0.9983], ["Sr", 0.5096, 0.3346, 0.489], ["O", 0.8752, 0.5596, 0.7261], ["Sr", 0.8801, 0.3483, 0.91], ["O", 0.5086, 0.487, 0.7786], ["Sr", 0.2177, 0.0014, 0.4697], ["O", 0.6046, 0.5449, 0.6517], ["O", 0.9059, 0.3018, 0.5316], ["Si", 0.8847, 0.4484, 0.5409], ["O", 0.8278, 0.3453, 0.6674], ["O", 0.4645, 0.0488, 0.7066], ["O", 0.3038, 0.3936, 0.52], ["O", 0.7446, 0.0516, 0.6749], ["Sr", 0.7229, 0.6111, 0.8881], ["Sr", 0.064, 0.4242, 0.7278], ["Sr", 0.6828, 0.4261, 0.7179], ["Sr", 0.5376, 0.9141, 0.9265], ["Sr", 0.5514, 0.158, 0.6548], ["O", 0.6244, 0.1111, 0.9878], ["Sr", 0.8609, 0.5692, 0.7962], ["O", 0.9289, 0.9284, 0.8988], ["O", 0.3974, 0.1265, 0.4935], ["O", 0.4658, 0.2709, 0.9612], ["Sr", 0.1937, 0.2574, 0.8173], ["O", 0.2791, 0.7853, 0.4418], ["O", 0.8062, 0.9805, 0.9642], ["Sr", 0.7741, 0.5108, 0.4536], ["O", 0.5621, 0.2697, 0.5572], ["Sr", 0.0928, 0.0584, 0.903], ["O", 0.7177, 0.7084, 0.8246], ["O", 0.1797, 0.5787, 0.8586], ["O", 0.1221, 0.6333, 0.9848], ["Sr", 0.5035, 0.6824, 0.8192], ["Sr", 0.0967, 0.9482, 0.6447], ["Sr", 0.7756, 0.904, 0.6232], ["Sr", 0.1214, 0.5328, 0.5892], ["O", 0.9463, 0.7833, 0.9606], ["O", 0.3822, 0.8808, 0.9885], ["O", 0.933, 0.5366, 0.8703], ["Sr", 0.6193, 0.5044, 0.5782], ["O", 0.5045, 0.7051, 0.9602], ["Si", 0.5797, 0.6953, 0.6501], ["O", 0.1276, 0.6308, 0.4106], ["O", 0.1304, 0.3099, 0.5921], ["Si", 0.0653, 0.4829, 0.8551], ["O", 0.9465, 0.7837, 0.653], ["O", 0.7391, 0.5057, 0.9542], ["O", 0.0919, 0.8823, 0.519], ["O", 0.1875, 0.955, 0.7081], ["O", 0.1309, 0.1143, 0.5262], ["O", 0.2229, 0.966, 0.5828], ["Sr", 0.374, 0.4915, 0.6618], ["Sr", 0.9037, 0.2438, 0.607], ["O", 0.3132, 0.2528, 0.6424], ["Sr", 0.5286, 0.3348, 0.84], ["O", 0.3499, 0.8145, 0.7851], ["O", 0.9973, 0.753, 0.7838], ["O", 0.7495, 0.2928, 0.4435], ["Si", 0.3553, 0.5204, 0.5409], ["Sr", 0.3792, 0.8523, 0.7145], ["O", 0.45, 0.8897, 0.5135], ["O", 0.9802, 0.007, 0.5782], ["O", 0.0341, 0.2177, 0.955], ["O", 0.2904, 0.4858, 0.9578], ["Sr", 0.1058, 0.6854, 0.4907], ["Si", 0.8527, 0.8707, 0.9343], ["Sr", 0.6566, 0.0534, 0.7411], ["O", 0.9929, 0.4645, 0.4418], ["Sr", 0.4893, 0.7132, 0.4714], ["Sr", 0.279, 0.1656, 0.7132], ["O", 0.1487, 0.4313, 0.6583], ["Sr", 0.0771, 0.9738, 0.7687], ["O", 0.85, 0.9957, 0.7737], ["Si", 0.4078, 0.4069, 0.7532], ["Si", 0.6083, 0.1279, 0.5608], ["O", 0.1276, 0.0423, 0.8343], ["Sr", 0.2711, 0.2745, 0.9264], ["Sr", 0.3192, 0.1983, 0.5669], ["O", 0.0527, 0.452, 0.8073], ["O", 0.3796, 0.364, 0.4139], ["Sr", 0.4137, 0.8372, 0.5818], ["O", 0.7442, 0.1079, 0.5776], ["O", 0.6217, 0.0693, 0.5133], ["O", 0.2834, 0.4897, 0.7428], ["O", 0.7487, 0.3028, 0.8572], ["O", 0.8765, 0.4713, 0.5884], ["O", 0.7311, 0.8057, 0.9185], ["O", 0.2647, 0.6377, 0.5341], ["Sr", 0.5189, 0.4817, 0.9503], ["O", 0.0818, 0.1891, 0.6586], ["O", 0.8731, 0.8777, 0.4117], ["Sr", 0.1025, 0.3248, 0.4957], ["O", 0.7057, 0.7254, 0.4413], ["O", 0.0716, 0.2119, 0.7553], ["O", 0.5061, 0.9674, 0.4457], ["O", 0.8835, 0.3646, 0.9894], ["O", 0.7595, 0.4984, 0.5211], ["O", 0.5461, 0.5132, 0.4384], ["Sr", 0.8711, 0.8634, 0.8305], ["Sr", 0.3223, 0.6576, 0.9048], ["O", 0.746, 0.2515, 0.7533], ["O", 0.4317, 0.7217, 0.6563], ["Sr", 0.8731, 0.0891, 0.5155], ["O", 0.6158, 0.7392, 0.605], ["O", 0.0102, 0.5187, 0.526], ["O", 0.4894, 0.5485, 0.5214], ["O", 0.5031, 0.5312, 0.8816], ["O", 0.373, 0.2831, 0.7782], ["O", 0.2443, 0.0462, 0.9556], ["Sr", 0.8998, 0.1763, 0.7045], ["Si", 0.4938, 0.0148, 0.4933], ["O", 0.671, 0.7608, 0.6815], ["Sr", 0.8742, 0.2112, 0.8047], ["Sr", 0.1926, 0.6549, 0.79], ["Sr", 0.8486, 0.5645, 0.6532], ["O", 0.0134, 0.0493, 0.4437], ["O", 0.6222, 0.129, 0.4064], ["Sr", 0.8675, 0.785, 0.7199], ["Sr", 0.3446, 0.9838, 0.8343], ["Si", 0.1067, 0.9882, 0.553], ["O", 0.3674, 0.5017, 0.5884], ["Si", 0.1683, 0.2939, 0.6381], ["O", 0.4656, 0.3601, 0.7109], ["O", 0.0901, 0.3503, 0.8778], ["O", 0.3587, 0.1942, 0.867], ["O", 0.4225, 0.8322, 0.8768], ["O", 0.5075, 0.0525, 0.5867]]}, "definitions": "The barrier for holes is the channel's valence edge less the insulator's, and that for electrons is the insulator's conduction edge less the channel's. By our own rule, the glass's valence edge passes over one filled level for every 20 anions, which in oxides usually puts it 0.2 to 0.7 eV under the highest, and with nitrogen can put it further. Its conduction edge passes over up to as many empty levels that are spread over fewer than ten atoms.", "run_times": ["r²SCAN and HSE06 on the channel's crystal in our DFT code (8 atoms): 26 s on 16 vCPUs (Intel Xeon).", "melt, quench and vibrations of the glass with PET-MAD, 6 runs (99 atoms): 1,245 to 2,985 s each on 4 vCPUs (AMD EPYC).", "r²SCAN relaxation of the glass in our DFT code, 6 runs (99 atoms): 154 to 745 s each on 16 vCPUs (AMD EPYC, Intel Xeon).", "levels of the glass in our DFT code, once with HSE06 and twice with dielectric-dependent PBE0, 6 runs (99 atoms): 181 to 401 s each on 16 vCPUs (AMD EPYC, Intel Xeon).", "melt and quench of the insulator on the channel with PET-MAD, 10 runs (214 atoms): 518 to 1,277 s each on 16 vCPUs (AMD EPYC, Intel Xeon).", "r²SCAN relaxation of the stack in our DFT code, 10 runs (214 atoms): 143 to 345 s each on 16 vCPUs (AMD EPYC, Intel Xeon)."]}